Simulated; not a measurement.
{"series": "Ions by the loss of acac from M(acac)(CO)2, in the gas", "what_changes": "the central atom, M", "about": "These values are gathered from the members' own records, and the series may have further members that aren't given here. A pair of members is compared in the methods that have both. The methods disagree on it if two put it in opposite orders, each by more than any stated margin, and it's otherwise too close to tell if one is within that margin. Signs are counted likewise. A percentage is null where the mean size is within the margin. Agreement between methods doesn't show that they're right.", "quantities": [{"quantity": "the threshold at 0 K of dissociative attachment, with the electron on what is lost, in eV", "methods_and_checks": ["A threshold is the least energy that an electron has to bring for the parts at rest, with no barrier or resonance calculated, and a negative one means that the step gives out energy. Single points in PySCF, in a triple-zeta basis with diffuse functions (quadruple zeta for CCSD(T)), on ωB97X-D3(BJ) structures, with a shared spin–orbit shift and, unless the value is vertical, zero-point energy. A member may never have been made. Each ion has the lowest form that any start reached. Other isomers weren't searched for, and may lie lower. Thresholds of attachment aren't checked against measurements."], "members": [{"member": "e⁻ + Ru(acac)(CO)2 → Ru(CO)2 + acac⁻", "ωB97M-V": 1.69, "PBE0-D3(BJ)": 1.67, "r²SCAN-D4": 1.73, "B2GP-PLYP-D3(BJ)": 1.52}, {"member": "e⁻ + Ir(acac)(CO)2 → Ir(CO)2 + acac⁻", "ωB97M-V": 1.65, "PBE0-D3(BJ)": 1.83, "r²SCAN-D4": 1.99, "B2GP-PLYP-D3(BJ)": 1.97}], "agreement": {"margin": 0.05, "all methods": {"on_each_member's_sign": {"agree": 2, "disagree": 0}, "on_each_pair's_order": {"agree": 0, "disagree": 0, "too_close_to_tell": 1}}, "PBE0-D3(BJ) against ωB97M-V": {"on_each_member's_sign": {"agree": 2, "disagree": 0}, "on_each_pair's_order": {"agree": 0, "disagree": 0, "too_close_to_tell": 1}, "mean_difference": 0.08, "mean_absolute_difference_as_percent_of_the_mean_size": 6.0, "mean_absolute_difference_in_changes_between_members_as_percent_of_their_mean_size": null}, "r²SCAN-D4 against ωB97M-V": {"on_each_member's_sign": {"agree": 2, "disagree": 0}, "on_each_pair's_order": {"agree": 0, "disagree": 0, "too_close_to_tell": 1}, "mean_difference": 0.19, "mean_absolute_difference_as_percent_of_the_mean_size": 11.4, "mean_absolute_difference_in_changes_between_members_as_percent_of_their_mean_size": null}, "B2GP-PLYP-D3(BJ) against ωB97M-V": {"on_each_member's_sign": {"agree": 2, "disagree": 0}, "on_each_pair's_order": {"agree": 0, "disagree": 0, "too_close_to_tell": 1}, "mean_difference": 0.075, "mean_absolute_difference_as_percent_of_the_mean_size": 14.7, "mean_absolute_difference_in_changes_between_members_as_percent_of_their_mean_size": null}}}, {"quantity": "the threshold at 0 K of dissociative ionisation, in eV", "methods_and_checks": ["A threshold is the least energy that an electron has to bring for the parts at rest, with no barrier or resonance calculated, and a negative one means that the step gives out energy. Single points in PySCF, in a triple-zeta basis with diffuse functions (quadruple zeta for CCSD(T)), on ωB97X-D3(BJ) structures, with a shared spin–orbit shift and, unless the value is vertical, zero-point energy. A member may never have been made. Each ion has the lowest form that any start reached. Other isomers weren't searched for, and may lie lower. The check that follows covers only the members that are marked as within it. On 16 measured thresholds of dissociative ionisation (of halomethanes, three hydrides and three carbonyls), ωB97M-V is off by a mean of 0.25 eV (2.1%), which passes the limit of 3% that was set beforehand, as do its trends."], "members": [{"member": "e⁻ + Ru(acac)(CO)2 → Ru(CO)2⁺ + acac + 2 e⁻", "ωB97M-V": 11.61, "PBE0-D3(BJ)": 11.8, "r²SCAN-D4": 12.04, "B2GP-PLYP-D3(BJ)": 12.15}, {"member": "e⁻ + Ir(acac)(CO)2 → Ir(CO)2⁺ + acac + 2 e⁻", "note": "The triplet of Ir(CO)2⁺ lies too close to its singlet to be sure of its spin.", "ωB97M-V": 12.84, "PBE0-D3(BJ)": 12.97, "r²SCAN-D4": 13.2, "B2GP-PLYP-D3(BJ)": 13.3}], "agreement": {"margin": 0.05, "all methods": {"on_each_member's_sign": {"agree": 2, "disagree": 0}, "on_each_pair's_order": {"agree": 1, "disagree": 0}}, "PBE0-D3(BJ) against ωB97M-V": {"on_each_member's_sign": {"agree": 2, "disagree": 0}, "on_each_pair's_order": {"agree": 1, "disagree": 0}, "mean_difference": 0.16, "mean_absolute_difference_as_percent_of_the_mean_size": 1.3, "mean_absolute_difference_in_changes_between_members_as_percent_of_their_mean_size": 4.9}, "r²SCAN-D4 against ωB97M-V": {"on_each_member's_sign": {"agree": 2, "disagree": 0}, "on_each_pair's_order": {"agree": 1, "disagree": 0}, "mean_difference": 0.395, "mean_absolute_difference_as_percent_of_the_mean_size": 3.2, "mean_absolute_difference_in_changes_between_members_as_percent_of_their_mean_size": 5.7}, "B2GP-PLYP-D3(BJ) against ωB97M-V": {"on_each_member's_sign": {"agree": 2, "disagree": 0}, "on_each_pair's_order": {"agree": 1, "disagree": 0}, "mean_difference": 0.5, "mean_absolute_difference_as_percent_of_the_mean_size": 4.1, "mean_absolute_difference_in_changes_between_members_as_percent_of_their_mean_size": 6.5}}}, {"quantity": "the threshold at 0 K of dissociative attachment, with the electron on what remains, in eV", "methods_and_checks": ["A threshold is the least energy that an electron has to bring for the parts at rest, with no barrier or resonance calculated, and a negative one means that the step gives out energy. Single points in PySCF, in a triple-zeta basis with diffuse functions (quadruple zeta for CCSD(T)), on ωB97X-D3(BJ) structures, with a shared spin–orbit shift and, unless the value is vertical, zero-point energy. A member may never have been made. Each ion has the lowest form that any start reached. Other isomers weren't searched for, and may lie lower. Thresholds of attachment aren't checked against measurements."], "members": [{"member": "e⁻ + Ru(acac)(CO)2 → Ru(CO)2⁻ + acac", "ωB97M-V": 3.22, "PBE0-D3(BJ)": 2.98, "r²SCAN-D4": 2.94, "B2GP-PLYP-D3(BJ)": 2.95}, {"member": "e⁻ + Ir(acac)(CO)2 → Ir(CO)2⁻ + acac", "ωB97M-V": 2.74, "PBE0-D3(BJ)": 2.48, "r²SCAN-D4": 2.44, "B2GP-PLYP-D3(BJ)": 2.41}], "agreement": {"margin": 0.05, "all methods": {"on_each_member's_sign": {"agree": 2, "disagree": 0}, "on_each_pair's_order": {"agree": 1, "disagree": 0}}, "PBE0-D3(BJ) against ωB97M-V": {"on_each_member's_sign": {"agree": 2, "disagree": 0}, "on_each_pair's_order": {"agree": 1, "disagree": 0}, "mean_difference": -0.25, "mean_absolute_difference_as_percent_of_the_mean_size": 8.4, "mean_absolute_difference_in_changes_between_members_as_percent_of_their_mean_size": 4.2}, "r²SCAN-D4 against ωB97M-V": {"on_each_member's_sign": {"agree": 2, "disagree": 0}, "on_each_pair's_order": {"agree": 1, "disagree": 0}, "mean_difference": -0.29, "mean_absolute_difference_as_percent_of_the_mean_size": 9.7, "mean_absolute_difference_in_changes_between_members_as_percent_of_their_mean_size": 4.2}, "B2GP-PLYP-D3(BJ) against ωB97M-V": {"on_each_member's_sign": {"agree": 2, "disagree": 0}, "on_each_pair's_order": {"agree": 1, "disagree": 0}, "mean_difference": -0.3, "mean_absolute_difference_as_percent_of_the_mean_size": 10.1, "mean_absolute_difference_in_changes_between_members_as_percent_of_their_mean_size": 12.5}}}]}